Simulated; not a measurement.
{"material": "amorphous As₃₈Ge₃₁Se₃₁", "family": "infrared chalcogenide glasses", "design": {"base": "Se", "second": "As", "second_percent": 38, "third": "Ge", "third_percent": 31, "fourth": null, "fourth_percent": 0}, "nominal_atomic_percent": {"As": 38.0, "Ge": 31.0, "Se": 31.0}, "method": "One cell of this glass, which learned potentials quenched from the melt and DFT then relaxed. One cell's values scatter about the glass's. The melts were cooled under a load, which was chosen to bring six trial glasses near their measured densities. So fast a quench leaves more disorder than a real glass has, and the composition may really crystallise or unmix. VASP then calculated the cells in r²SCAN+rVV10 at one k-point, without spin. A cell counts as relaxed if no force is over 0.15 eV/Å. A learned potential proposes how the ions follow a strain or a field, and directions in which it slides are pinned. That can leave one cell's modulus a fifth too high. The moduli are Voigt's averages, an upper bound. Neighbours are counted within 0.4 Å of the sum of their covalent radii but not across four-membered rings, and their means are over the atoms. The mean bond length averages each kind of bond's median. The formation energy is from the elements' crystals and molecules, whose runs had their own cutoff and k-meshes, with no correction. The electrons' responses are plain r²SCAN's. The spectrum is of independent electrons on a finer mesh, with the empty bands raised by HSE06's shift. Tauc's line is fitted where α is 100,000 to 400,000 per cm. The index is at 1550 nm, from that spectrum alone. The index leaves out the defects' absorption, below the Tauc gap or under 0.25 eV in r²SCAN. A nearly gapless cell's index can be a fifth from the others'.", "check_against_measurements": {"summary": "Against measurements on chalcogenide films and glasses, this method's mean error, and its root-mean-square error in a change, were: density 3% low and 4% (32 cases, and 1 with no value); Young's modulus 14% low and 20% (32 cases); index 7% high and 11% (18 cases); dielectric constant κ 4% high and 24% (8 cases, and 2 with no value); Tauc gap 22% low and 29% (27 cases). Over amorphous materials of all sorts, they were 1% high and 2% for 50 bond lengths, and 1% high and 13% for 53 coordination numbers. Between like materials the Tauc gap did no better than predicting no change. There were too few cases to judge dielectric constant κ. No formation energy or thermal conductivity was compared.", "properties": {"density": {"bar": "met", "least_change_taken_as_resolved": "10%"}, "Young's modulus": {"bar": "missed, with an error in a change of 20%, against a bar of 13% and 44% for predicting no change", "least_change_taken_as_resolved": "22%"}, "refractive index": {"bar": "missed, with an error in a change of 11%, against a bar of 3.5% and 22% for predicting no change", "least_change_taken_as_resolved": "13%"}, "mean bond length": {"bar": "missed, with an error in a change of 2.7% among films, against a bar of 2% and 22% for predicting no change", "least_change_taken_as_resolved": "4%"}, "mean coordination number": {"bar": "missed, with an error in a change of 13% (15% among films), against a bar of 10% and 69% for predicting no change", "least_change_taken_as_resolved": "17%"}}, "failed": {"Tauc gap, between like materials": "an error in a change of 29%, against a bar of 9% and 24% for predicting no change"}}, "atoms_in_the_cell": {"As": 38, "Ge": 31, "Se": 31}, "density_g_per_cm3": 4.681, "youngs_modulus_gpa": 28.153, "mean_coordination": 3.02, "mean_bond_length_angstrom": 2.461, "formation_energy_ev_per_atom": -0.021, "static_dielectric_constant": 14.396, "refractive_index": 3.592, "tauc_gap_ev": 0.931, "bulk_modulus_gpa": 21.204, "shear_modulus_gpa": 11.008, "electronic_dielectric_constant": 10.58, "hse06_gap_between_levels_at_gamma_ev": 0.909, "failures": [], "structure_from_the_learned_potential": {"cubic_cell_side_angstrom": 13.907, "positions_angstrom": {"As": [[3.993, 0.182, 10.922], [0.797, 7.237, 6.603], [5.546, 7.099, 9.455], [5.765, 12.578, 1.629], [2.194, 3.229, 12.295], [11.189, 4.687, 1.736], [9.468, 7.602, 8.611], [11.873, 6.065, 13.676], [9.676, 3.142, 0.655], [0.808, 8.521, 4.468], [7.386, 3.739, 3.65], [3.442, 12.973, 0.838], [3.208, 7.899, 4.065], [0.531, 2.96, 9.197], [2.151, 7.352, 13.702], [7.802, 1.099, 10.21], [4.105, 3.435, 10.739], [4.411, 6.366, 13.545], [7.039, 10.579, 7.053], [8.591, 0.722, 4.96], [12.656, 8.076, 7.661], [4.407, 11.663, 11.202], [13.087, 4.84, 8.466], [3.317, 0.77, 2.629], [7.03, 5.863, 2.46], [2.856, 4.261, 2.411], [5.308, 13.725, 3.887], [11.769, 9.393, 5.774], [6.137, 10.177, 2.094], [8.791, 12.315, 7.553], [7.682, 9.045, 5.25], [13.843, 6.58, 3.202], [8.025, 3.574, 10.37], [4.514, 11.786, 5.115], [1.235, 13.823, 3.634], [2.233, 11.068, 1.862], [8.515, 4.059, 7.959], [13.446, 5.142, 5.992]], "Ge": [[9.478, 6.12, 2.901], [2.55, 4.331, 9.067], [10.919, 0.961, 5.726], [2.242, 0.646, 12.657], [7.446, 2.206, 6.625], [10.954, 3.597, 8.583], [11.076, 11.433, 6.962], [5.927, 2.995, 13.688], [9.727, 8.131, 6.212], [7.698, 4.648, 0.387], [12.306, 10.166, 12.579], [3.01, 9.658, 0.025], [6.065, 0.912, 12.118], [0.309, 13.292, 8.843], [8.978, 1.531, 2.545], [4.287, 5.842, 11.176], [3.351, 7.567, 7.999], [12.673, 12.681, 12.493], [2.418, 12.951, 5.625], [3.698, 4.05, 0.122], [13.736, 9.682, 9.196], [12.518, 7.693, 1.483], [2.172, 6.666, 2.158], [1.712, 11.264, 8.74], [3.954, 10.175, 3.314], [11.532, 0.822, 0.61], [0.485, 1.416, 7.186], [7.44, 6.342, 7.993], [9.94, 7.575, 13.597], [0.392, 2.237, 4.029], [8.001, 9.53, 9.025]], "Se": [[6.235, 1.022, 8.344], [0.169, 0.271, 11.138], [9.981, 13.403, 2.064], [1.158, 11.06, 6.42], [12.216, 11.63, 9.178], [13.191, 9.862, 0.893], [9.941, 9.685, 12.529], [8.022, 6.492, 12.773], [2.875, 0.66, 7.281], [13.381, 8.514, 11.25], [10.38, 3.684, 10.903], [11.037, 1.239, 8.121], [6.361, 7.177, 5.97], [2.267, 10.865, 12.01], [10.08, 5.949, 5.218], [0.752, 3.235, 1.839], [3.848, 5.226, 7.286], [7.15, 13.193, 13.597], [11.919, 2.544, 4.251], [5.422, 9.572, 13.84], [10.613, 13.742, 12.376], [6.521, 8.832, 10.75], [4.042, 10.982, 8.885], [6.473, 2.031, 2.018], [10.1, 8.322, 2.127], [1.473, 3.779, 5.53], [8.756, 11.624, 9.858], [12.07, 12.841, 5.344], [13.493, 13.128, 0.724], [2.138, 6.547, 10.137], [5.786, 3.425, 5.371]]}}, "structure_relaxed_by_dft": {"cubic_cell_side_angstrom": 13.885, "positions_angstrom": {"As": [[4.006, 0.281, 10.782], [0.684, 7.136, 6.613], [5.429, 7.31, 9.524], [6.187, 12.51, 2.121], [2.272, 3.248, 12.221], [11.12, 4.672, 1.706], [9.118, 7.536, 8.608], [11.848, 6.026, 13.599], [9.693, 3.076, 0.562], [0.662, 8.404, 4.473], [7.399, 3.754, 3.541], [3.936, 12.933, 1.079], [3.071, 7.802, 4.123], [0.721, 2.896, 9.128], [2.135, 7.401, 13.697], [7.809, 1.372, 10.047], [4.228, 3.528, 10.714], [4.413, 6.458, 13.52], [7.021, 10.708, 7.005], [8.613, 0.76, 4.961], [12.542, 7.956, 7.734], [4.38, 11.752, 11.268], [13.129, 4.714, 8.526], [3.517, 0.722, 2.919], [6.964, 5.84, 2.332], [2.867, 4.233, 2.377], [5.327, 13.473, 4.302], [11.656, 9.268, 5.878], [6.075, 10.035, 2.31], [8.812, 12.388, 7.445], [7.631, 9.189, 5.198], [13.692, 6.451, 3.175], [8.15, 3.842, 10.084], [4.347, 11.519, 5.346], [1.302, 13.771, 3.612], [2.345, 11.209, 1.937], [8.88, 4.204, 7.713], [13.344, 5.034, 6.028]], "Ge": [[9.402, 6.165, 2.816], [2.666, 4.352, 9.013], [10.966, 0.876, 5.699], [2.41, 0.656, 12.679], [7.615, 2.36, 6.604], [11.064, 3.358, 8.574], [11.052, 11.379, 6.976], [5.935, 2.902, 13.623], [9.529, 8.083, 6.263], [7.696, 4.579, 0.31], [12.371, 10.154, 12.587], [2.993, 9.74, 0.101], [6.138, 0.902, 11.915], [0.227, 13.281, 8.829], [8.964, 1.481, 2.485], [4.237, 5.945, 11.148], [3.231, 7.72, 8.152], [12.753, 12.664, 12.477], [2.3, 12.755, 5.639], [3.746, 4.09, 0.08], [13.666, 9.608, 9.217], [12.484, 7.661, 1.44], [2.08, 6.61, 2.166], [1.658, 11.226, 8.773], [3.86, 10.062, 3.424], [11.439, 0.71, 0.546], [0.587, 1.432, 7.067], [7.04, 6.236, 7.872], [9.916, 7.56, 13.436], [0.42, 2.203, 4.005], [7.896, 9.609, 9.008]], "Se": [[6.22, 1.27, 8.231], [0.251, 0.278, 11.143], [9.844, 13.277, 1.961], [1.012, 10.899, 6.464], [12.145, 11.547, 9.22], [13.232, 9.824, 0.945], [9.976, 9.735, 12.485], [7.957, 6.465, 12.685], [2.862, 0.471, 7.297], [13.369, 8.437, 11.297], [10.448, 3.65, 10.879], [11.236, 0.993, 8.098], [6.058, 7.551, 5.92], [2.203, 11.066, 12.142], [9.995, 5.979, 5.122], [0.779, 3.182, 1.793], [3.772, 5.404, 7.209], [7.115, 13.056, 13.018], [11.919, 2.485, 4.2], [5.397, 9.709, 0.033], [10.639, 13.587, 12.252], [6.468, 9.012, 10.825], [3.967, 10.839, 9.011], [6.448, 1.947, 2.005], [10.024, 8.331, 1.984], [1.475, 3.791, 5.509], [8.637, 11.771, 9.776], [12.075, 12.709, 5.282], [13.481, 13.113, 0.767], [1.979, 6.435, 10.178], [5.932, 3.597, 5.353]]}}, "run_times": ["melt and quench on a learned NEP in LAMMPS, and an anneal on PET-MAD-S 1.6, 6 runs (100 atoms): 1,113 to 1,692 s each on 4 vCPUs (AMD EPYC).", "r²SCAN+rVV10 relaxation in VASP, 6 runs (100 atoms): 284 to 802 s each on 16 vCPUs (AMD EPYC, Intel Xeon).", "r²SCAN response to a field in VASP, 4 runs (100 atoms): 1,277 to 2,892 s each on 16 vCPUs (AMD EPYC, Intel Xeon).", "r²SCAN+rVV10 force constants in VASP, 4 runs (100 atoms): 408 to 748 s each on 16 vCPUs (AMD EPYC, Intel Xeon).", "r²SCAN+rVV10 elastic constants in VASP, 6 runs (100 atoms): 665 to 1,054 s each on 16 vCPUs (AMD EPYC, Intel Xeon).", "HSE06 levels in VASP, 4 runs (100 atoms): 122 to 208 s each on 16 vCPUs (AMD EPYC, Intel Xeon).", "r²SCAN optical spectrum in VASP, 4 runs (100 atoms): 311 to 581 s each on 16 vCPUs (AMD EPYC, Intel Xeon)."]}